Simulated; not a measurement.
{"formula": "(C4H10N2)(C6H6O2)", "space_group": "P-1", "property": "band gap", "method": {"name": "HSE06, without phonons or spin–orbit coupling, but for the values that name the coupling", "program": "dft", "known_error": "In our tests on crystals of molecules or rare-gas atoms, HSE06's gap was 2 to 4.6 eV narrower than our G₀W₀'s and 3.8 narrower than one measured band gap, though 0.3 above one edge of absorption."}, "notes": ["HSE06's band edges were sought on its k-mesh, at points where the ground state's bands lie at or near their edges, and where its own levels pointed to a narrower gap. So a place that symmetry doesn't fix is usually taken from those bands, and is only rough.", "Coordinates of k are in the reciprocal axes of the conventional cell."], "structure": {"cell": {"a": 5.445, "b": 6.756, "c": 7.116, "alpha": 100.19, "beta": 113.47, "gamma": 90.13}, "sites": [["C", "2i", -0.0051, 0.2114, 0.0713], ["C", "2i", 0.1407, 0.1325, 0.9332], ["C", "2i", 0.3501, 0.5237, 0.6204], ["C", "2i", 0.3847, 0.6831, 0.5295], ["C", "2i", 0.4648, 0.3436, 0.5915], ["H", "2i", 0.0977, 0.3529, 0.1758], ["H", "2i", 0.1615, 0.0503, 0.3055], ["H", "2i", 0.1333, 0.237, 0.8303], ["H", "2i", 0.2097, 0.7589, 0.0271], ["H", "2i", 0.1831, 0.8716, 0.6522], ["H", "2i", 0.2319, 0.5407, 0.7132], ["H", "2i", 0.352, 0.1193, 0.0316], ["H", "2i", 0.4331, 0.2179, 0.6573], ["O", "2i", 0.2832, 0.8635, 0.5557], ["N", "2i", 0.0245, 0.9332, 0.8026]], "relaxed_in": "r²SCAN+rVV10", "starting_structure": "a measured one from the Crystallography Open Database"}, "values": {"band_gap_eV": 4.15, "gap_type": "indirect, but nearly direct", "valence_top_at": "zone-boundary point k = (0.5, 0, −0.5)", "conduction_bottom_at": "near k = (0.51, 0.23, −0.31)", "least_direct_gap_eV": 4.18, "least_direct_gap_at": "near k = (0.51, 0.07, −0.31)", "band_gap_with_spin_orbit_eV": 4.15}, "ground_state": {"method": "r²SCAN+rVV10", "program": "dft", "energy_above_hull_meV_per_atom": 145, "band_gap_eV": 3.32, "magnetic_order": "none"}, "notes_on_the_results": {"notes": ["Spin–orbit coupling doesn't change the gap in r²SCAN on this structure, and so is taken not to change HSE06's."]}, "run_times": {"this_property": ["HSE06 single point with band energies (30 atoms, 36 k-points, bands at 8 k-points): 13 s on 16 vCPUs (AMD EPYC).", "r²SCAN single point, 2 runs (30 atoms): 6 s (48 k-points) and 9 s (180 k-points) on 16 vCPUs (AMD EPYC).", "r²SCAN single point with band energies, 2 runs (30 atoms, 48 k-points): 8 s (bands at 37 k-points) and 9 s (bands at 155 k-points) on 16 vCPUs (AMD EPYC).", "r²SCAN+SOC single point with band energies (30 atoms, 48 k-points, with a search for the band edges over many further k-points): 16 s on 16 vCPUs (AMD EPYC).", "Together these used 16 vCPU-minutes.", "Of these, the runs added for a study of the band edges with spin–orbit coupling (methods run: r²SCAN, r²SCAN+SOC) used 13 vCPU-minutes.", "A calculation may also rest on runs that weren't added for it."]}}